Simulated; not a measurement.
{"formula": "YGa2Al", "space_group": "Cmcm", "property": "relaxed structure and formation energy", "method": {"name": "r²SCAN", "program": "dft", "known_error": "On alloys and other crystals with few anions or none in our tests, it missed measured formation enthalpies by 0.05 eV per atom and volumes by 1.5% on average. Its competing phases and elements may have used any of our builds. Put on one zero, their energies agreed within 0.13 meV per atom in nine of ten, but about one magnetic run in fifty ended in another state."}, "notes": ["A learned potential took the relaxation's first steps, and DFT finished it. No distortion of lower symmetry was looked for, except any that an order of spins or orbitals brings, so the crystal may be unstable against one.", "The hull is built from a list of measured and predicted phases of these elements, in the same method. Most of those were relaxed by a learned potential and then loosely by DFT, which in a few left the potential's cell as it was.", "In our tests the cohesive energies of 22 transition metals missed by 0.4 eV per atom on average, and a compound carries its elements' errors in proportion.", "The states at the Fermi level are averaged over about 0.1 eV.", "The formation energy is relative to hcp Y (ferromagnetic in r²SCAN, unlike the real metal; the moments lower that metal by about 40 meV per Y atom), α-Ga and fcc Al.", "Our list of phases has no other structure of this formula, so none was compared."], "structure": {"cell": {"a": 4.215, "b": 10.968, "c": 6.675}, "sites": [["Y", "4c", 0, 0.0742, 0.25], ["Ga", "8f", 0, 0.3837, 0.0597], ["Al", "4c", 0, 0.7898, 0.25]], "relaxed_in": "r²SCAN", "before_relaxation": {"source": "a calculated one from the Alexandria database", "space_group": "Cmcm", "cell": {"a": 4.237, "b": 11.021, "c": 6.759}, "sites": [["Y", "4c", 0, 0.0732, 0.25], ["Ga", "8f", 0, 0.3828, 0.0582], ["Al", "4c", 0, 0.7883, 0.25]]}}, "values": {"formation_energy_eV_per_atom": -0.503, "energy_above_hull_meV_per_atom": 77, "cohesive_energy_eV_per_atom": 3.85, "band_gap_eV": 0.0, "states_at_fermi_level_per_eV_per_atom": 0.22, "unenhanced_sommerfeld_coefficient_mJ_per_K2_per_mol_of_atoms": 0.52, "density_g_per_cm3": 5.5, "volume_Å3_per_atom": 19.29, "magnetic_order": "none", "dimensions_of_bonding": 3, "is_polar": false, "nearest_neighbours_Å": {"Ga–Ga": 2.54, "Ga–Al": 2.67, "Y–Ga": 2.99}, "neighbours": {"Y": "10 Ga (4 at 2.99, 4 at 3.23 and 2 at 3.62 Å) and 3 Al (1 at 3.12 and 2 at 3.17 Å)", "Ga": "2 Ga at 2.54 and 2.67 Å, 3 Al (2 at 2.67 and 1 at 2.81 Å) and 5 Y (2 at 2.99, 2 at 3.23 and 1 at 3.62 Å)", "Al": "6 Ga (4 at 2.67 and 2 at 2.81 Å) and 3 Y (1 at 3.12 and 2 at 3.17 Å)"}, "shortest_distances_of_other_pairs_Å": {"Y–Y": 3.71}, "lowest_mixture_of_other_formulas": [{"formula": "YGa2", "space_group": "P6/mmm", "share_of_atoms": 0.75, "formation_energy_eV_per_atom": -0.773, "structure_is_from": "the Materials Project"}, {"formula": "Al", "share_of_atoms": 0.25}], "energy_above_that_mixture_meV_per_atom": 77}, "notes_on_the_results": {"notes": ["No moments survive from a start with parallel spins.", "Its electrons could fill whole bands, but these overlap the next by at least 1.24 eV."]}, "run_times": {"relaxation_and_ground_state": ["The learned potential PET-MAD, first guess at the structure, which DFT may not use (8 atoms): 9 s on 4 vCPUs (AMD EPYC).", "r²SCAN single point, 4 runs (8 atoms): from 10 s (240 k-points, light settings) to 23 s (600 k-points) on 4 vCPUs (Intel Xeon), summing to 61 s.", "r²SCAN relaxation, 2 runs (8 atoms): 10 s (240 k-points, 6 steps) and 12 s (600 k-points, 4 steps) on 16 vCPUs (Intel Xeon).", "r²SCAN single point with band energies (8 atoms, 300 k-points, bands at 244 k-points): 11 s on 16 vCPUs (Intel Xeon).", "Together these used 13 vCPU-minutes."]}}